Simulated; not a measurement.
{"formula": "Sc3AsTe3", "space_group": "P2_1/m", "property": "Seebeck coefficient against doping and temperature", "of": {"carriers": "electrons"}, "method": {"name": "Boltzmann equation at a constant relaxation time, on HSE06's bands with spin–orbit coupling, as our own script fitted them to its levels and r²SCAN's", "program": "The DFT code and BoltzTraP2 26.3.1", "known_error": "In our tests on five undoped semimetals at 300 K, it had the wrong sign in two, and missed the measured coefficients by 8 to 79 μV/K, while it gave another, Fe₂VAl, a false gap of about 1 eV. In later tests with the DFT code on ScAs and WSi₂, whose bands overlap by over 1 eV, it had the right signs, and missed their small coefficients by up to 7 μV/K. Our only test on a doped crystal whose bands overlap by over 0.1 eV in r²SCAN was Cu₃SbSe₄, which is really a semiconductor, and there it missed measured coefficients by up to 370 μV/K."}, "notes": ["BoltzTraP2 interpolated the bands from 765 k-points that symmetry leaves distinct, and misses further points near the edges by about 10 meV.", "Each mass is that of one parabolic band with as many electrons and the same conductivity or Seebeck coefficient. Those are of the electrons alone, and count the undoped crystal's own among them.", "The values without an axis are for grains of all orientations side by side. In so low a symmetry the axes are the conductivity's principal ones, which are found anew at each doping and temperature.", "While one sign of carrier conducts, the coefficient depends on how the relaxation time changes with energy, and not on its length. The second set of values has scattering in proportion to the density of states, which in doped crystals missed measurements by more, nearly always falling short, and sometimes had the wrong sign. Among undoped semimetals it had the measured sign in CoSi, NbP, NbAs, TaAs and ScAs, but on r²SCAN's bands not in Fe₂VAl.", "Doping only moves the Fermi level in the static crystal's bands, which is crude at 10²¹ per cm³. Phonon drag and polarons are left out, and whether the crystal can be so doped or so heated isn't calculated."], "caution": "Some of these results are doubtful; see the notes after them.", "values": {"seebeck_coefficient_microvolt_per_K": null}, "structure": {"cell": {"a": 8.151, "b": 4.015, "c": 11.389, "beta": 89.94}, "sites": [["Sc", "2e", 0.1092, 0.25, 0.1213], ["Sc", "2e", 0.1294, 0.25, 0.6298], ["Sc", "2e", 0.6458, 0.25, 0.1307], ["As", "2e", 0.1215, 0.25, 0.8785], ["Te", "2e", 0.1302, 0.25, 0.372], ["Te", "2e", 0.6208, 0.25, 0.3744], ["Te", "2e", 0.6254, 0.25, 0.8739]], "relaxed_in": "r²SCAN+rVV10", "starting_structure": "a calculated one from the Alexandria database"}, "ground_state": {"method": "r²SCAN+rVV10", "program": "dft", "energy_above_hull_meV_per_atom": 48, "magnetic_order": "none"}, "notes_on_the_results": {"notes": ["The fit to HSE06's levels misses by more than our check allows. So the figures are only a guide, and aren't counted as this crystal's values.", "The bands are r²SCAN's, corrected by a fit to HSE06's own levels at 60 k-points. Near the edges the fit misses a point that is left out of it by about 49 meV, on average.", "The bands have an overlap of 0.57 eV, against an overlap of 0.42 eV in r²SCAN with spin–orbit coupling. A narrow gap or an overlap can change much with the method, and these results with it. HSE06 was made self-consistent on a thin k-mesh, which can widen a narrow gap by about 0.05 eV.", "Within 0.3 eV of their bottom, the conduction bands have minima at the zone-boundary point k = (0, 0, 0.5) (one valley). Here k is in the reciprocal axes of the conventional cell. Near the conduction band's bottom the fit misses one of HSE06's own levels by 45 meV, so a valley there may be only the fit's, and the electrons' masses and coefficients may be well off. Valleys with a barrier of under 15 meV between them count as one.", "If the real crystal has a gap, even HSE06 may leave it too narrow or closed, since the structure was relaxed without one, which can move the bonds that set it.", "The undoped crystal's own electrons and holes change the coefficient by 10 μV/K or more up to 10²⁰ per cm³ at 300 K, up to 10²⁰ at 600 K and up to 10²⁰ at 900 K, and the second set's often at heavier doping and lower temperature too. Those values, of which some even have their sign reversed, hang on the overlap, and on giving electrons and holes the same relaxation time.", "The undoped values hang on the overlap, and the coefficient above all on the assumption that electrons and holes have the same relaxation time. At 300 and 600 K the two sets disagree even in its sign, so the bands alone don't settle it.", "The highest power factor is sought among the dopings of 10¹⁷ to 10²¹ per cm³ that give the coefficient the carriers' own sign, and leave the Fermi level within 0.5 eV of the overlap. At 600 and 900 K it is still rising at one of those limits. At 300, 600 and 900 K its coefficient is under 100 μV/K in size, so the carriers' own conduction of heat would leave a poor thermoelectric."]}, "run_times": {"this_property": ["r²SCAN single point (14 atoms, 24 k-points): 6 s on 4 vCPUs (Intel Xeon 6975P-C).", "r²SCAN single point (14 atoms, 216 k-points): 18 s on 16 vCPUs (AMD EPYC).", "r²SCAN single point with band energies, 2 runs (14 atoms, 120 k-points): 12 s (bands at 10 k-points) and 19 s (bands at 154 k-points) on 16 vCPUs (AMD EPYC).", "r²SCAN+SOC single point with band energies, 18 runs (14 atoms, 144 k-points): from 41 s (bands at 6 k-points) to 83 s (bands at 65 k-points) on 16 vCPUs (AMD EPYC), summing to 21 min.", "Gaussian-process model of a hybrid's correction to the bands, 5 runs: 2 to 3 s each on 4 vCPUs (AMD EPYC), summing to 12 s.", "HSE06+SOC single point with band energies, 5 runs (14 atoms, 8 k-points, light settings): from 2.0 min (bands at 9 k-points) to 2.3 min (bands at 12 k-points) on 32 vCPUs (AMD EPYC), summing to 11 min.", "BoltzTraP2, band interpolation and Boltzmann transport (14 atoms, 12 bands, 765 irreducible k-points): 28 s on 4 vCPUs (AMD EPYC).", "BoltzTraP2, band interpolation and search for valleys (14 atoms, 12 bands, 765 irreducible k-points): 17 s on 4 vCPUs (AMD EPYC).", "Together these used 11 vCPU-hours."]}}